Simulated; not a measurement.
{"formula": "La3MnGaS7", "space_group": "P6_3", "property": "surface energy and band edges", "of": {"face": "(1 1 -2 0)", "termination": "La, with LaS2 at 0.67 Å beneath it as cut"}, "method": {"name": "r²SCAN on a slab, with HSE06 for the band edges that are marked so", "program": "dft", "known_error": "Magnets with a gap are untested, and on ten faces of other crystals ionisation energies were on average 0.8 eV too low in r²SCAN and 0.4 eV off in HSE06, and up to 1.7 and 1.1 too low."}, "notes": ["The slab was started in the crystal's magnetic order, and no other was tried at the face.", "The band edges are the crystal's own, and leave out the face's states in the gap.", "The moments are sizes, for each element's outermost atoms, however deep those lie. Each is within a sphere whose radius is about 0.4 of its atom's shortest bond, so a change in that bond at the face changes the value by that alone.", "The cut isn't flat, but goes round some atoms.", "The cut breaks 14.8 La–S (2.87 to 3.51 Å) bonds per nm², for the two new faces together.", "The slab's atoms weren't shaken in DFT, so any distortion that orders the orbitals at the face may have been missed. In our tests with a U on six faces whose ions have a choice of orbitals, shaking lowered two surface energies, by 12 and 23%.", "The slab is bare and stoichiometric. A learned potential (PET-OMat) chose its cut and starting positions, from which r²SCAN relaxed it, with its middle held. A reconstruction may have been missed.", "The remaining notes are on the crystal's structure and ground state.", "r²SCAN can choose the wrong magnetic order, or give one to a crystal that really has none."], "caution": "Some of these results are doubtful; see the notes after them.", "structure": {"cell": {"a": 10.266, "c": 6.068}, "sites": [["La", "6c", 0.1394, 0.3748, 0], ["Mn", "2a", 0, 0, 0.2186], ["Ga", "2b", "1/3", "2/3", 0.5814], ["S", "2b", "1/3", "2/3", 0.2131], ["S", "6c", 0.0883, 0.2334, 0.4602], ["S", "6c", 0.1003, 0.5823, 0.7291]], "relaxed_in": "r²SCAN", "starting_structure": "a measured one from the Crystallography Open Database", "slab": {"atoms": 96, "thickness_A": 20.5, "surface_cell": {"a": 6.07, "b": 17.78, "gamma": 90.0}}}, "values": {"surface_energy_J_per_m2": 0.78, "ionisation_energy_eV": 4.0, "electron_affinity_eV": 1.9, "ionisation_energy_hse06_eV": 4.58, "electron_affinity_hse06_eV": 1.54, "gap_at_face_eV": 1.9, "filled_surface_states_above_valence_top_eV": 0.21, "tensile_surface_stress_averaged_over_directions_N_per_m": 0.3, "outer_atoms_move_out_from_slab_middle_A": {"La": -0.4}, "moment_within_spheres_of_topmost_atoms_μB": {"Mn": 4.2}, "their_moment_within_spheres_in_the_crystal_μB": {"Mn": 4.24}}, "ground_state": {"method": "r²SCAN", "program": "dft", "energy_above_hull_meV_per_atom": 0, "magnetic_order": "antiferromagnetic"}, "notes_on_the_results": {"notes": ["Those differ slightly, which adds to the error of any difference between the runs, and can by itself fail a check.", "The remaining notes are on the crystal's structure and ground state.", "Without a U, the gap in r²SCAN of a compound with moments on an open d shell can be several times too narrow."]}, "run_times": {"this_property": ["The learned potential PET-OMat, first guess at the structure, which DFT may not use (24 atoms): 9 s on 4 vCPUs (Intel Xeon).", "The learned potential PET-OMat, screening and relaxations of candidate slabs, 6 runs: from 1.9 min (at most 96 atoms, 1 face) to 7.9 min (at most 96 atoms, 12 faces) on 16 vCPUs (AMD EPYC), summing to 21 min.", "r²SCAN single point, 12 runs (spin-polarised): from 27 s (24 atoms, 28 k-points) to 5.4 min (24 atoms, 425 k-points) on 16 vCPUs (AMD EPYC), summing to 23 min.", "r²SCAN single point (120 atoms, 25 k-points, spin-polarised, cell with vacuum): 23 min on 32 vCPUs (Intel Xeon).", "r²SCAN single point, 2 runs (24 atoms, spin-polarised): 37 s (16 k-points) and 97 s (24 k-points) on 4 vCPUs (AMD EPYC).", "r²SCAN relaxation in a fixed cell, 4 runs (6 k-points, spin-polarised, cell with vacuum): from 94 s (48 atoms, 6 steps) to 2.3 min (72 atoms, 6 steps) on 16 vCPUs, summing to 8.2 min.", "r²SCAN single point with band energies, 2 runs (72 atoms, 8 k-points, bands at 17 k-points, spin-polarised, cell with vacuum): 4.3 to 4.5 min each on 16 vCPUs (AMD EPYC).", "r²SCAN single point with band energies (24 atoms, 16 k-points, bands at 1 k-point, spin-polarised): 44 s on 4 vCPUs (AMD EPYC).", "HSE06 single point with band energies (24 atoms, 16 k-points, bands at 2 k-points, spin-polarised): 2.1 min on 16 vCPUs (AMD EPYC).", "HSE06 single point (48 atoms, 4 k-points, spin-polarised, cell with vacuum): 56 min on 16 vCPUs (AMD EPYC).", "HSE06 single point, 2 runs (spin-polarised, cell with vacuum): 3.1 min (48 atoms, 4 k-points) and 3.4 min (72 atoms, 2 k-points) on 16 vCPUs (AMD EPYC).", "r²SCAN relaxation in a fixed cell, 2 runs (3 k-points, spin-polarised, cell with vacuum): 2.0 min (96 atoms, 5 steps) and 2.9 min (72 atoms, 11 steps) on 16 vCPUs (AMD EPYC).", "r²SCAN single point, 7 runs (spin-polarised): from 29 s (24 atoms, 40 k-points) to 4.5 min (24 atoms, 390 k-points) on 16 vCPUs (AMD EPYC), summing to 16 min.", "r²SCAN single point (24 atoms, 20 k-points, spin-polarised): 84 s on 4 vCPUs (Intel Xeon).", "r²SCAN single point, 2 runs (96 atoms, 30 k-points, spin-polarised, cell with vacuum): 8.2 to 8.7 min each on 32 vCPUs (AMD EPYC).", "r²SCAN single point with band energies (96 atoms, 8 k-points, bands at 17 k-points, spin-polarised, cell with vacuum): 9.7 min on 16 vCPUs (AMD EPYC).", "Together these used 63 vCPU-hours.", "These runs were for 7 cuts of its faces together."]}}